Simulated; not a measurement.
{"step": "MoO2Br2* → MoOBr2* + O*", "covered_by": "Al*, 6 in the cell, or 5.4 a nm²", "face": "Mo(321)", "about": "Part of a network of reactions for the thermal atomic layer deposition of Mo on itself. The slab was cut from the crystal at rev-vdW-DF2's lattice (a = 3.149 Å), and is 8.2 Å thick, with its lowest 45% of atoms held. It has narrow (110) terraces, between close-packed steps. In rev-vdW-DF2's tests of this slab with Cl, CO and an adatom, a finer k-mesh than the energies' moved an energy of adsorption by up to 0.02 eV (0.9%), a wider cell (where the site was the same) by 0.010 eV (0.5%), and more held layers by 0.007 eV (0.4%), where the percentages are of those energies' mean size.", "method": "Plane-wave PAW DFT in our DFT code. rev-vdW-DF2 made the structures and vibrations, from starts that learned potentials proposed, and r²SCAN+rVV10, optB88-vdW and RPBE are single points on those structures. optB88-vdW is close kin to rev-vdW-DF2, so their agreement shows little. RPBE has no dispersion, so it binds large fragments too weakly, to the slab and to each other. A star marks what is adsorbed. Energies are electronic, with no zero-point energy unless they say so. PET-MAD ran with D3 dispersion. The slab is Mo66, with its lowest 30 atoms held, in a cell of 1.11 nm² by 25 Å, with a dipole correction. Its k-mesh is 2×2 shifted for structures and 3×3 for energies, which are extrapolated from a Gaussian smearing of 0.2 eV. Each energy had a search for lower electronic states. rev-vdW-DF2's also tested for a magnet, and the other methods have spin only where it found one. In a bond or a structure the slab's atoms are marked (s) and the layer's (l), and z is from the slab's highest atom under the layer alone. Atoms count as bonded within 1.22 times the sum of their covalent radii plus 0.1 Å, and hollows of different stacking aren't told apart. Wavenumbers are with the slab held still, so by the reduced mass the stretch of a bond to one of its atoms is too low, by up to about half where that atom is much the lighter. The layer is held still too, so the stretch of a heavy atom's bond to one of its light atoms can be several times too low. The layer serves as the surface. Its atoms stay near their places in the lowest arrangement found in which all touch the slab, and none of the slab's moves by over about 1.8 Å. Each energy is taken against that layer alone. Whatever the equation names is added to the whole layer. Whether such a layer would form, or last at a process's temperature, isn't tested here. Each reactant and product is at its lowest found, in a cell of its own with the whole layer.", "the_layer_alone_in_rev-vdW-DF2": {"copies_by_their_bonds": {"Al to 6 Mo": 6}, "contacts_of_bonding_length_between_copies": {"Al–Al": 6}}, "search": "The learned potential PET-MAD began 18 scans and 40 guesses with the bonds half made, and refined the lowest. DFT tried 3 of its lowest paths, and a lower one may exist. Moves between sites are taken to be faster than the step.", "known_errors": ["Against 15 barriers of small molecules on Ru, Rh, Ir and NiAl, derived from measurements (three are those of functionals that match molecular beams, one of them RPBE), the mean absolute error was 0.41 eV (46% of the mean size) in rev-vdW-DF2, 0.50 (55%) in r²SCAN+rVV10, 0.35 (39%) in optB88-vdW and 0.16 (18%) in RPBE. On average rev-vdW-DF2 put the 7 from the gas 0.56 eV (77%) too low, the 5 splittings on the surface 0.29 eV (31%) too low and the 3 recombinations 0.28 eV (22%) too high. In rev-vdW-DF2, 29 differences between them of over 0.2 eV (0.87 on average) were 58% off, and 86% had the right sign. So rev-vdW-DF2 missed our pass mark (0.2 eV and 25%, with differences under 50% off and 85% right in sign). RPBE met it. Trends between faces are barely tested. No measured case had a halogen, a precursor or a large ligand, or was on Mo or a silicide.", "In all 26 whole reactions that were checked against tabulated enthalpies (of metal halides, carbonyls and RuO₄), all four methods put the way from the gaseous precursor to the film too far uphill, by a mean 1.6 to 1.9 eV a molecule (47% to 57% of the mean size). Their spread doesn't show this error, and how it's shared among the steps is unknown.", "That check is of clean faces. Among spectators only two values were checked, water's binding among O on Ru and CO's barrier to burning among O on Rh (with 0.44 of a layer, against the measured 0.5), and the mean absolute error was 0.18 eV (20% of the mean size) in rev-vdW-DF2, 0.33 (37%) in r²SCAN+rVV10, 0.18 (21%) in optB88-vdW and 0.27 (30%) in RPBE. These are too few for a pass.", "A lower arrangement may exist. A fragment that is no step's reactant has seldom had such a start.", "Of 161 random states and tops on covered faces, a search twice as long from another seed found one lower by over 0.1 eV for 29 (18%), by 1.12 eV at most, and only a higher one for 25. It found one for 1 of the 2 that had none.", "In 14 random cases with no spin in the narrower cells, VASP's r²SCAN+rVV10 gave the saddles' heights over their two ends within 0.008 eV of this program's on average (1.0% of their mean size), and 0.04 eV at worst."], "outcome": "The top is a saddle that was converged on DFT's forces, with a negative curvature along its mode. DFT relaxations from its two sides gave the structures before and after it. Those could stop at 0.05 eV/Å, so either may be a shelf and no true minimum.", "top_above_the_reactants_eV": {"covered": {"rev-vdW-DF2": 0.38, "r²SCAN+rVV10": 0.43, "optB88-vdW": 0.35, "RPBE": 0.29, "range": "0.14 eV, 39% of their mean size (0.08 eV without RPBE)"}, "clean": {"rev-vdW-DF2": 0.21, "r²SCAN+rVV10": 0.19, "optB88-vdW": 0.22, "RPBE": 0.22}}, "top_above_the_free_molecule_eV": {"covered": {"rev-vdW-DF2": -5.08, "r²SCAN+rVV10": -5.42, "optB88-vdW": -5.19, "RPBE": -2.99, "range": "2.43 eV, 52% of their mean size (0.34 eV without RPBE)", "signs": "agree"}, "clean": {"rev-vdW-DF2": -6.25, "r²SCAN+rVV10": -6.97, "optB88-vdW": -6.16, "RPBE": -4.19}}, "rise_of_the_top_from_the_clean_face_eV": {"rev-vdW-DF2": 1.17, "r²SCAN+rVV10": 1.54, "optB88-vdW": 0.97, "RPBE": 1.2, "range": "0.57 eV, 47% of their mean size (0.57 eV without RPBE)", "signs": "agree"}, "rates": {"about": "By transition-state theory, at kT/h over the highest in free energy of the top and the two sides, with no tunnelling, diffusion or count of equivalent paths. Where two fragments meet, a constant is per site, and is to be multiplied by both coverages. The adsorbate's atoms vibrate harmonically on a rigid slab, with imaginary modes and those under 50 cm⁻¹ raised to that, which understates the entropy of what is loosely bound. They leave out the layer's own vibrations and the entropy of its arrangements. The products apart have no energy here, so no rise to them is counted.", "°C": [200, 300, 400], "forward": {"rev-vdW-DF2_zero_point_change_to_the_top_eV": -0.02, "rev-vdW-DF2_prefactor_over_the_top_at_300_°C_per_s": "9.9e+12", "log10_rate_constant_per_s": {"rev-vdW-DF2": [9.1, 9.8, 10.3], "r²SCAN+rVV10": [8.5, 9.3, 9.9], "optB88-vdW": [9.5, 10.1, 10.5], "RPBE": [10.0, 10.6, 11.0], "range": [1.5, 1.3, 1.1], "range_without_RPBE": [1.0, 0.8, 0.6]}}, "from_the_gas": {"about": "Of an ideal gas that is trapped at every collision, and then either leaves or takes this step, on 15 sites a nm².", "collisions_per_site_and_s_at_10_Pa": [4800.0, 4300.0, 4000.0], "log10_chance_per_collision": {"rev-vdW-DF2": [0.0, 0.0, 0.0], "r²SCAN+rVV10": [0.0, 0.0, 0.0], "optB88-vdW": [0.0, 0.0, 0.0], "RPBE": [0.0, 0.0, 0.0], "range": [0.0, 0.0, 0.0], "range_without_RPBE": [0.0, 0.0, 0.0]}}}, "in_rev-vdW-DF2": {"apart": {"MoO2Br2*": "Mo to 2 Al and 4 Mo; Br to 2 Mo; Br to 1 Mo; O to 2 Al; O to 2 Al and 1 Mo"}, "along_the_path": {"before": {"eV_against_the_top_on_the_structures_mesh": -0.38, "parting_Mo1–O4_Å": 2.08, "bonded": "Mo to 2 Al and 4 Mo; Br to 2 Mo; Br to 1 Mo; O to 2 Al; O to 2 Al and 1 Mo"}, "top": {"eV_against_the_top_on_the_structures_mesh": 0.0, "parting_Mo1–O4_Å": 2.97, "bonded": "Mo to 2 Al and 4 Mo; Br to 2 Mo; Br to 1 Mo; O to 2 Al; O to 2 Al and 1 Mo"}, "after": {"eV_against_the_top_on_the_structures_mesh": -0.29, "parting_Mo1–O4_Å": 3.63, "bonded": "Mo to 2 Al and 4 Mo; Br to 2 Mo; Br to 1 Mo; O to 2 Al and 1 Mo; O to 2 Al"}}, "at_the_top": {"bonds_to_the_slab_Å": {"Mo1–Mo(s)": [2.46, 2.52, 2.92, 3.08], "Mo1–Al(l)": [2.89, 3.18], "Br2–Mo(s)": [2.69, 2.75], "Br3–Mo(s)": [2.71], "O4–Al(l)": [1.76, 1.76], "O5–Al(l)": [1.84, 1.94], "O5–Mo(s)": [2.4]}, "own_bonds_Å": {"Mo1–Br2": 2.97, "Mo1–Br3": 2.54, "Mo1–O5": 2.11}, "bader_charge_e": -3.6, "bader_charges_e": {"Mo1": 0.62, "Br2": -0.52, "Br3": -0.51, "O4": -1.64, "O5": -1.55}, "work_function_eV": {"the_layer_alone": 4.58, "with_it": 4.75}, "wavenumbers_cm-1": "106i 57 58 74 86 118 129 145 182 225 273 415 470 520 594", "structure_Å": "Mo1 0.00 0.00 1.48; Br2 2.80 -0.34 2.40; Br3 -0.68 2.13 2.70; O4 -2.58 -1.31 2.17; O5 0.20 -2.10 1.50; Mo(s) -1.04 0.32 -0.72; Mo(s) 0.92 -1.64 -0.75; Mo(s) -0.04 2.77 0.15; Mo(s) 1.91 0.90 0.12; Al(l) -1.59 -2.40 1.19; Al(l) -3.14 -0.14 0.98; Mo(s) 3.93 -1.02 0.05; Al(l) 0.75 -3.88 0.95"}}, "doubts": ["Some of these results are doubtful; see the notes after them."], "notes_on_the_results": {"doubts": ["On PET-MAD 44 of 112 starts of MoO2Br2* broke up, so it may split as it lands. Its state is only the lowest that stayed whole.", "In rev-vdW-DF2 1 of 5 starts of MoO2Br2* on the clean face didn't stay as they were. The lowest of those became MoO2Br* + Br*, 0.12 eV below the given state, which may be short-lived.", "On PET-MAD 83 of 112 starts of MoO2Br2* on the clean face broke up, so it may split as it lands. Its state is only the lowest that stayed whole."]}, "run_times": ["a search for a fragment's layers with the learned potential PET-MAD (90 atoms): 1,869 s on 16 vCPUs (AMD EPYC).", "anneals by molecular dynamics, and relaxations with a learned potential, and not DFT (72 atoms): 137 s on one shared H100.", "relaxations with a learned potential, and not DFT (72 atoms): 1 s on one shared H100.", "rev-vdW-DF2 relaxation of a slab in our DFT code, 3 runs (72 atoms): 67 to 82 s each on 16 vCPUs (AMD EPYC, Intel Xeon).", "rev-vdW-DF2 single point on a slab in our DFT code, with a search for lower electronic states, 3 runs (72 to 77 atoms): 49 to 532 s each on 16 vCPUs (AMD EPYC, Intel Xeon).", "a search for a fragment's poses with the learned potential PET-MAD (77 atoms): 806 s on 16 vCPUs (Intel Xeon).", "a search for a step's saddles with the learned potential PET-MAD (77 atoms): 459 s on 16 vCPUs (AMD EPYC).", "rev-vdW-DF2 search for a saddle and its ends in our DFT code, with the learned potential PET-MAD choosing the steps (77 atoms): 825 s on 16 vCPUs (AMD EPYC).", "r²SCAN+rVV10 single point on a slab in our DFT code, with a search for lower electronic states, 2 runs (72 to 77 atoms): 114 to 414 s each on 16 vCPUs (AMD EPYC, Intel Xeon).", "optB88-vdW single point on a slab in our DFT code, with a search for lower electronic states, 2 runs (72 to 77 atoms): 63 to 66 s each on 16 vCPUs (AMD EPYC).", "RPBE single point on a slab in our DFT code, with a search for lower electronic states, 2 runs (72 to 77 atoms): 54 to 92 s each on 16 vCPUs (AMD EPYC, Intel Xeon).", "rev-vdW-DF2 force constants of an adsorbate by finite differences in our DFT code (77 atoms): 477 s on 16 vCPUs (AMD EPYC)."]}